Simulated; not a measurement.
{"material": "amorphous Si₃₅Ge₃₁Se₃₄", "nominal_atomic_percent": {"Ge": 31.0, "Se": 34.0, "Si": 35.0}, "how_its_cells_were_made": "A learned potential (a NEP) cooled 6 melts of about 100 atoms (starting temperature 1200 K) at 0.7 K/ps, under 0.3 GPa, and another, PET-MAD, annealed them. VASP, in r²SCAN+rVV10 without spin, then relaxed each glass's atoms and volume at 0 K. The melts were cooled under a load, which was chosen to bring six trial glasses near their measured densities. So fast a quench leaves more disorder than a real glass has, and the composition may really crystallise or unmix.", "cell": "Number 1 of 6. One cell's values scatter about the glass's.", "atoms_in_the_cell": {"Ge": 31, "Se": 34, "Si": 35}, "structure": {"method": "A learned potential's quench, last relaxed in r²SCAN+rVV10 by our DFT code.", "cubic_cell_side_angstrom": 13.539, "positions_angstrom": {"Ge": [[8.19, 10.59, 5.08], [2.74, 10.27, 7.74], [9.42, 2.17, 5.52], [8.54, 2.15, 9.53], [7.39, 5.98, 12.71], [7.77, 10.88, 0.6], [5.32, 6.54, 0.59], [7.44, 1.14, 3.06], [6.37, 7.71, 2.53], [8.56, 1.31, 11.87], [7.02, 5.72, 4.09], [7.69, 5.58, 10.14], [4.83, 2.66, 7.7], [3.55, 7.71, 12.83], [2.2, 11.77, 3.37], [2.63, 1.91, 3.51], [5.74, 10.59, 4.92], [9.66, 4.31, 9.23], [4.56, 13.36, 11.76], [8.59, 0.62, 7.56], [6.42, 3.57, 9.4], [4.62, 5.27, 3.95], [0.73, 11.47, 5.38], [0.7, 8.68, 10.69], [4.65, 0.18, 7.71], [6.61, 9.55, 10.48], [4.89, 1.27, 0.22], [1.38, 9.14, 5.94], [0.1, 1.22, 3.53], [8.28, 7.9, 9.87], [12.11, 7.29, 10.96]], "Se": [[13.4, 10.83, 9.96], [12.87, 2.71, 1.75], [1.85, 6.13, 1.91], [6.11, 2.7, 5.67], [12.58, 0.2, 12.0], [13.35, 4.82, 8.16], [11.98, 3.74, 11.69], [2.76, 9.51, 2.78], [1.25, 8.96, 13.14], [5.06, 3.38, 11.33], [2.4, 5.89, 11.7], [12.92, 5.32, 4.61], [8.91, 12.71, 4.01], [13.05, 8.65, 3.11], [9.94, 7.21, 4.55], [9.28, 1.06, 1.35], [5.38, 13.06, 5.35], [9.57, 8.51, 7.94], [11.33, 11.36, 1.23], [3.32, 6.96, 5.05], [3.84, 6.77, 8.82], [12.7, 8.5, 6.91], [2.78, 3.6, 6.92], [0.99, 13.43, 6.84], [1.63, 2.17, 10.05], [7.49, 4.13, 0.73], [10.88, 6.04, 0.99], [6.8, 6.51, 6.47], [12.01, 2.01, 5.87], [1.11, 12.6, 1.37], [11.96, 11.88, 4.9], [10.14, 12.34, 8.06], [10.11, 10.71, 11.28], [9.71, 4.6, 6.75]], "Si": [[2.61, 12.62, 8.22], [5.59, 13.38, 1.97], [12.18, 7.5, 4.95], [6.68, 13.0, 8.64], [4.13, 11.21, 12.74], [6.61, 10.68, 8.38], [11.82, 5.17, 9.76], [1.09, 5.28, 13.49], [11.52, 10.35, 3.28], [0.77, 12.32, 11.43], [11.99, 4.23, 6.37], [1.12, 2.98, 0.35], [7.87, 11.14, 11.78], [3.86, 4.96, 1.71], [5.51, 11.23, 1.12], [0.29, 2.12, 11.88], [9.27, 7.39, 13.52], [9.3, 12.36, 1.7], [3.25, 2.7, 1.28], [4.95, 9.75, 6.99], [3.89, 13.42, 3.55], [10.0, 8.41, 11.49], [8.76, 10.59, 7.45], [4.35, 9.36, 11.3], [9.5, 9.22, 3.59], [1.86, 11.25, 13.23], [6.94, 13.23, 11.0], [6.66, 2.55, 12.77], [2.5, 0.04, 10.4], [5.03, 9.71, 2.8], [8.32, 8.78, 1.61], [3.93, 3.29, 4.97], [4.76, 7.43, 6.76], [2.92, 8.76, 9.55], [12.43, 5.84, 12.89]]}}, "density": {"method": "The volume that VASP's r²SCAN+rVV10 gave after the learned potential's quench.", "known_error": "It was about 4% under the measured density in 32 chalcogenide glasses and films.", "g_per_cm3": 3.96}, "thermal_conductivity": {"method": "Calculated by the harmonic theory of Allen and Feldman, in r²SCAN+rVV10 without spin, by our plane-wave PAW DFT code. That relaxed the cell's atoms again at its volume, to 0.003 eV/Å, and found its force constants by perturbation theory, at 300 eV and Γ. They were interpolated to 4×4×4 wavevectors, with the long-ranged forces of the Born charges. A mode's diffusivity sums its couplings to the others by the heat flux, and we gave that sum's delta function a Gaussian's standard deviation of 0.6 meV, which is four spacings of the lower half of the modes. The modes have Bose–Einstein statistics, and the structure is frozen at every temperature. Anharmonicity, the long free paths of sound waves, any electrons' heat and a film's interfaces are left out.", "known_error": "It usually reads low, and it failed its check on changes. For about 35 chalcogenide glasses and films at room temperature, it gave a median of about 0.75 of the measured value, and 0.6 to 1.15 for eight in ten. Most bulk selenides read about 0.7, as did Ge₂Sb₂Te₅, the best-measured film, while one laboratory's films and two Te-rich glasses mostly read high. It followed the changes among bulk Ge–Ga–Se glasses, but among like tellurides it did worse than assuming none. Other temperatures are unchecked, and many such glasses soften or crystallise below 600 K.", "at_300_k_w_per_m_k": 0.231, "along_x_y_and_z_at_300_k_w_per_m_k": [0.204, 0.242, 0.247], "by_temperature_w_per_m_k": {"100 K": 0.191, "150 K": 0.212, "200 K": 0.222, "250 K": 0.228, "300 K": 0.231, "400 K": 0.235, "500 K": 0.236, "600 K": 0.237}}, "dielectric_response": {"method": "Perturbation theory in r²SCAN+rVV10 by our DFT code, on one shifted k-point, with the ions' part from the harmonic modes at Γ. One soft mode can dominate that part in a cell.", "known_error": "These weren't checked against measurements, and defect levels in a quenched cell's gap can inflate them. In 99 chalcogenide cells the electronic constant was a median 6% above that of a method in VASP, and the static one 9%. In this cell, the program warned that the k-points may be too few for this response.", "electronic_dielectric_constant": 11.1, "static_dielectric_constant": 14.1, "mean_born_charges_e": {"Ge": 0.7, "Se": -1.64, "Si": 0.98}}, "run_times": ["r²SCAN+rVV10 relaxation, perturbation theory with a field and Allen–Feldman sums in our DFT code (100 atoms): 712 s on 16 vCPUs (AMD EPYC)."]}